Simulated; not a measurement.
{"formula": "ZrAl2", "space_group": "P6_3/mmc", "property": "electric field gradients and quadrupole couplings", "method": {"name": "r²SCAN", "program": "dft", "known_error": "In our tests on 74 crystals, 83 quadrupole couplings of various elements lay typically 10% from the measured ones, and within 25% four times in five, though small ones can be far off."}, "notes": ["The gradients are for atoms at rest. Vzz is the tensor's principal value of largest size. A coupling is the size of eQVzz/h, for the isotope's tabulated quadrupole moment Q (Stone, IAEA, INDC(NDS)-0833, 2021). A site's number counts its element's sites in the structure's order.", "The remaining notes are on the crystal's structure and ground state.", "A crystal with this formula and space group has been made, but this one began from another, predicted structure, and needn't have the same arrangement of atoms."], "caution": "Some of these results are doubtful; see the notes after them.", "structure": {"cell": {"a": 5.293, "c": 17.398}, "sites": [["Zr", "4e", 0, 0, 0.0919], ["Zr", "4f", "1/3", "2/3", 0.1568], ["Al", "4f", "1/3", "2/3", 0.626], ["Al", "6g", 0.5, 0, 0], ["Al", "6h", 0.8379, 0.6758, 0.25]], "relaxed_in": "r²SCAN", "starting_structure": "a calculated one from the Open Quantum Materials Database"}, "values": {"sites": {"Zr1": {"Vzz_1e21_V_per_m2": -0.95, "asymmetry": 0.0, "isotope": "91Zr", "quadrupole_coupling_size_MHz": 4.04, "highest_NQR_line_MHz": 1.21}, "Zr2": {"Vzz_1e21_V_per_m2": -0.56, "asymmetry": 0.0, "isotope": "91Zr", "quadrupole_coupling_size_MHz": 2.38, "highest_NQR_line_MHz": 0.715}, "Al1": {"Vzz_1e21_V_per_m2": 1.16, "asymmetry": 0.0, "Vzz_axis": "along c", "isotope": "27Al", "quadrupole_coupling_size_MHz": 4.11, "highest_NQR_line_MHz": 1.23}, "Al2": {"Vzz_1e21_V_per_m2": 0.65, "asymmetry": 0.67, "Vzz_axis": "at 38° to its shortest bond (to Al)", "isotope": "27Al", "quadrupole_coupling_size_MHz": 2.29, "highest_NQR_line_MHz": 0.64}, "Al3": {"Vzz_1e21_V_per_m2": 0.61, "asymmetry": 0.19, "Vzz_axis": "at right angles to c", "isotope": "27Al", "quadrupole_coupling_size_MHz": 2.16, "highest_NQR_line_MHz": 0.644}}}, "ground_state": {"method": "r²SCAN", "program": "dft", "energy_above_hull_meV_per_atom": 0, "magnetic_order": "none"}, "notes_on_the_results": {"notes": ["By Löwdin's projections, Al1's p orbital along the axis of Vzz holds 0.66 electrons, and the two across it 0.84 each on average; Al2's p orbital along the axis of Vzz holds 0.69 electrons, and the two across it 0.83 each on average; Al3's p orbital along the axis of Vzz holds 0.71 electrons, and the two across it 0.83 each on average. These counts move charge from anions to cations, so they compare only between sites with like neighbours, and to about 0.03 electron. In our tests an imbalance of under 0.2 electron followed the gradient poorly.", "At Zr1 and Zr2, a coarser mesh of k-points may change the gradient by up to a quarter, or by 0.04 × 10²¹ V/m² where it is small."]}, "run_times": {"this_property": ["r²SCAN single point with electric field gradients, 2 runs (24 atoms): 6 s (300 k-points) and 9 s (576 k-points) on 16 vCPUs (AMD EPYC).", "r²SCAN single point (24 atoms, 300 k-points): 16 s on 16 vCPUs (Intel Xeon).", "Together these used 8.3 vCPU-minutes."]}}